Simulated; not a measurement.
{"formula": "GeNb2Te4", "space_group": "P2_1/c", "property": "point defect", "of": {"defect": "N on Te's site", "site": ["Te", "4e", 0.3733, 0.7387, 0.1185]}, "method": {"name": "r²SCAN+rVV10 supercell at one k-point, searched from several starting structures in PBEsol, corrected for its size, and set against HSE06's band edges", "program": "VASP 6.6.1, with our DFT code for the band edges and the permittivity, and pydefect 0.10.1 for the correction", "known_error": "Twenty-four acceptors' levels were 0.26 eV from measured ones on average, and mostly too deep; formation energies were 0.5 eV off for Schottky and Frenkel pairs, nearly all in halides, and a like calculation of neutral oxygen vacancies was 0.8 eV off; those tests had no host whose gap r²SCAN closes."}, "notes": ["N₂ is taken as no richer than at 1000 K and 1 bar, and all else is at 0 K."], "caution": "Some of these results are doubtful; see the notes after them.", "structure": {"cell": {"a": 6.483, "b": 7.947, "c": 15.053, "beta": 107.4}, "sites": [["Ge", "4e", 0.25, 0.1253, 0.2495], ["Nb", "4e", 0.144, 0.715, 0.7499], ["Nb", "4e", 0.3558, 0.0344, 0.7503], ["Te", "4e", 0.0564, 0.011, 0.3813], ["Te", "4e", 0.1266, 0.5112, 0.3819], ["Te", "4e", 0.3733, 0.7387, 0.1185], ["Te", "4e", 0.4447, 0.241, 0.1182]], "relaxed_in": "r²SCAN+rVV10", "starting_structure": "a calculated one from the Materials Project"}, "values": {"host_band_gap_eV": 0.24, "stable_charges": [0, -1], "transition_levels": [{"charges": "0/-1", "above_valence_band_eV": 0.19, "below_conduction_band_eV": 0.05}], "formation_energy_with_fermi_level_at_valence_band_top_eV": {"+1": 2.83, "0": 2.72, "-1": 2.91}, "formation_energy_with_fermi_level_in_mid_gap_eV": 2.72, "growth_for_these_energies": {"favours_the_defect": "most", "chemical_potentials_from_elements_at_0_K_eV": {"N": -1.03, "Te": -0.04}, "in_equilibrium_with": ["N₂ gas at 1000 K and 1 bar", "solid GeTe from Alexandria", "solid NbN from the Materials Project"]}, "unpaired_electrons": {"0": 1, "-1": 0}}, "ground_state": {"method": "r²SCAN+rVV10", "program": "our DFT code", "energy_above_hull_meV_per_atom": 0, "magnetic_order": "none"}, "notes_on_the_results": {"notes": ["Charges from +1 to −1 were calculated, in a supercell of 56 atoms whose images lie 10.3 Å apart. There, at one mean-value k-point, away from Γ, VASP relaxed ten defect structures with PBEsol, and then, with r²SCAN+rVV10, the best at each charge that the defect held. A relaxation stops, often at its first step in the second functional, once it is predicted to gain under 4 meV more in the first or 8 meV in the second, and that gain is counted. One that runs out of steps may have up to 50 meV left. The size correction (after Kumagai and Oba) uses a static permittivity of 10 to 24 by axis, from our DFT code's perturbation theory with r²SCAN. That functional gives this crystal a direct gap of only 0.33 eV, so the permittivity is a rough one, from a coarse k-mesh that avoids the points of high symmetry. Of three sites it is on the one that is lowest at a charge of −1, by 0.00 and 0.02 eV in PBEsol. Its other charges were started only there, and on another site its levels may differ. Of the four sites that Te has, only three were calculated.", "Aligned by the mean electrostatic potential, HSE06's valence-band top lies 0.07 eV below r²SCAN+rVV10's, and its conduction-band bottom 0.06 eV above r²SCAN+rVV10's, whose gap is 0.10 eV with the supercell's settings. Spin–orbit coupling is left out, and may narrow that gap by up to a few tenths of an eV. Unless it is said below, a deep level stays put while those edges move, so its depth changes by that edge's shift.", "No positive state was found to be stable in the gap (though the crossing (+1/0) lies only 0.11 eV inside the valence band).", "At a charge of −1, it has 3 Nb at 2.05 to 2.29 Å, 1 Ge at 2.21 Å and 1 Te at 3.22 Å, where Te had 1 Ge at 2.80 Å, 3 Nb at 2.83 to 2.97 Å and 1 Te at 3.32 Å, and lies 1.0 Å off the site. At a charge of 0, with one unpaired electron and 81% of the atoms' spin on seven Nb and one N, it has 3 Nb at 2.05 to 2.28 Å, 1 Ge at 2.20 Å and 1 Te at 3.26 Å, where Te had 1 Ge at 2.80 Å, 3 Nb at 2.83 to 2.97 Å and 1 Te at 3.32 Å, and lies 1.0 Å off the site.", "The level (0/−1) lies inside r²SCAN's own conduction band, and would leave the gap if it moved with that edge to HSE06's. The level (0/−1) lies so near the conduction-band bottom that the charge −1 may not be stable. Only the nearest neighbours are listed, so longer bonds may be left out.", "The remaining notes are on the crystal's structure and ground state.", "The ground state's band edges weren't searched for again with spin–orbit coupling, so its gap with that may be too wide.", "In r²SCAN+rVV10, a gap as narrow as this crystal's is often half the real one, or less."]}, "run_times": {"this_property": ["Our DFT code, r²SCAN single point, 2 runs (28 atoms): 11 s (18 k-points) and 24 s (60 k-points) on 16 vCPUs.", "Our DFT code, r²SCAN single point with band energies, 2 runs (28 atoms, 36 k-points): 84 s (bands at 14 k-points) and 2.0 min (bands at 92 k-points) on 4 vCPUs (Intel Xeon).", "Our DFT code, HSE06 single point with band energies, 2 runs (28 atoms, 16 k-points): 5.4 min (bands at 1 k-point) and 6.4 min (bands at 5 k-points) on 32 vCPUs (AMD EPYC).", "Our DFT code, HSE06 single point (28 atoms, 16 k-points): 6.3 min on 32 vCPUs (AMD EPYC).", "Our DFT code, r²SCAN single point with band energies (28 atoms, 30 k-points, bands at 4 k-points): 15 s on 16 vCPUs (AMD EPYC).", "Our DFT code, r²SCAN DFPT permittivity and Born charges with their ground state (28 atoms, 18 k-points): 22 min on 16 vCPUs (AMD EPYC).", "Our DFT code, r²SCAN DFPT Γ-point phonons with their ground state (28 atoms, 18 k-points): 3.6 h on 16 vCPUs (AMD EPYC).", "pydefect, finite-size charge corrections, 10 runs: 2 to 3 s each on 4 vCPUs (AMD EPYC), summing to 21 s.", "Its runs, timed or not, include those on the perfect crystal, and any on an element, but not those behind its hull of competing phases."]}}